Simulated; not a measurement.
{"formula": "Mg3Rh2Pt", "space_group": "P4/mmm", "property": "optical response and colour of a metal", "method": {"name": "r²SCAN", "program": "dft", "known_error": "In our tests on 21 metals, its reflectance near 633 nm missed the measured one by 4 percentage points in the median, but by 19 to 28 in copper, TiN and AuAl₂, and in an earlier test by 38 in VN."}, "notes": ["The spectrum is that of independent particles, without local fields or spin–orbit coupling. The free electrons' damping isn't calculated, but taken as 0.1 eV. The transitions between bands are smeared by 0.1 eV, and their lifetimes, which would smooth peaks and dips, are left out.", "A reflectance is a flat surface's at normal incidence, and the colour is that of its mirror reflection in daylight. They and ε are means over polarisations. The film is free-standing and has that mean ε, and the sunlight is AM1.5G. The sphere is far smaller than the wavelength, and a value for a range is a mean over photon energy.", "The lowest plasmon is taken as the first energy at which ε₁ rises through zero with an ε₂ under 2, or under 5 if that zero is sharp. The strongest peak of energy loss can lie far higher. Over 8 eV ε₁ often grazes zero, so the plasmon can be many eV wide, and another zero could have counted. Its energy hasn't been tested against measurement."], "values": {"unscreened_plasma_energy_of_free_electrons_eV": 6.02, "least_unscreened_plasma_energy_over_polarisations_eV": 5.5, "polarisation_of_plasmon_and_onset": "across c", "lowest_plasmon_eV": 15.31, "interband_onset_eV": null, "reflectance_percent": {"450 nm": 56, "550 nm": 63, "633 nm": 65, "650 nm": 65}, "permittivity_at_633_nm": {"ε1": -9.7, "ε2": 15}, "interband_ε2": {"0.5 eV": 79, "0.75 eV": 36, "1 eV": 30, "1.25 eV": 21, "1.5 eV": 17, "2 eV": 14, "3 eV": 7.8, "5 eV": 5.1}, "plasmonic_quality_−ε1/ε2_at_633_nm": 0.65, "colour_CIELAB": {"L*": 83, "a*": -1, "b*": 6, "C*": 6}, "sunlight_absorbed_by_an_opaque_piece_percent": 30, "daylight_through_a_10_nm_film_percent": 31, "width_of_hyperbolic_range_eV": 0.0, "absorption_of_a_small_sphere_in_water_um2_per_um3": {"400 to 700 nm": 24, "700 to 1350 nm": 4.6}, "mean_interband_ε2_from_800_to_2500_nm": 33}, "structure": {"cell": {"a": 3.105, "c": 9.286}, "sites": [["Mg", "1a", 0, 0, 0], ["Mg", "2g", 0, 0, 0.3273], ["Rh", "2h", 0.5, 0.5, 0.1647], ["Pt", "1d", 0.5, 0.5, 0.5]], "relaxed_in": "r²SCAN", "starting_structure": "a calculated one from the Alexandria database"}, "ground_state": {"method": "r²SCAN", "program": "dft", "energy_above_hull_meV_per_atom": 20, "magnetic_order": "none"}, "notes_on_the_results": {"notes": ["The free electrons' plasma energy is 6.02 eV (6.3 across c and 5.5 along c). The plasmon is given for light polarised across c, where the crystal conducts best. That polarisation's ε₁ first rises through zero at 7.01 eV, but with an ε₂ of 2.3 that is too damped to count as a plasmon. With such a loss a zero counts only if its width is under a fifth of its energy, and this one's width is 3.01 eV. The lowest zero that is sharp, or has little loss, is the plasmon at 15.31 eV.", "For light polarised across c, the ε₂ of the transitions between bands is already over 1 at 0.3 eV, the lowest energy that is looked at, so no onset is given. A clear window, in which it stays under 1 just above the plasmon, is looked for only where the plasmon lies under 5 eV.", "The absorption of a small sphere of it in water has no strong, clear peak between 0.5 and 5 eV, but rises to 87 μm² per μm³ by 5 eV. The sphere's plasmon needs ε₁ near −3.5 and a small ε₂.", "From 7.02 eV to 7.11 eV, ε₁ is negative for one polarisation and positive for another. But to count as hyperbolic it has to be larger in size than ε₂ in both, and no such range is 0.05 eV wide. Within that stretch it comes nearest at 7.05 eV, where ε is 0.06 + 2.3i across c and −0.07 + 2.4i along c.", "The remaining notes are on the crystal's structure and ground state.", "The crystal lies 20 meV per atom above another structure of this formula, one built by analogy with a form of Rh₂PtZn₃, in space group P-3m1."]}, "run_times": {"this_property": ["r²SCAN single point with independent-particle optics (6 atoms, 726 k-points, 363-point k-mesh for the optics, 85 bands, k·p interpolation between the k-points): 60 s on 4 vCPUs (Intel Xeon)."]}}